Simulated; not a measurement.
{"formula": "Pt3Al", "space_group": "I4/mcm", "property": "vacancy", "of": {"defect": "Al vacancy", "charge": 0}, "method": {"name": "r²SCAN supercell, relaxed in a fixed cell", "program": "dft", "known_error": "In 25 pure metals the vacancy's energy was 0.3 eV from the measured one on average and up to 1.1 eV off; no alloy or metallic compound was checked, and of magnetic compounds only two oxides, whose O vacancies were 0.3 and 0.9 eV too high."}, "notes": ["It is in a supercell of 48 atoms that repeats every 9.5 Å.", "In the compound the chemical potential of Al is at most its element's, and wherever it is lower, the vacancy costs less by as much.", "The values leave out spin–orbit coupling."], "values": {"formation_energy_with_its_atom_put_in_its_element_eV": 3.8, "the_same_with_no_atom_moved_eV": 3.86, "element_as": "fcc Al (space group Fm-3m)", "change_of_net_moment_muB": 0.0}, "structure": {"cell": {"a": 5.469, "c": 7.894}, "sites": [["Pt", "4a", 0, 0, 0.25], ["Pt", "8h", 0.209, 0.709, 0], ["Al", "4b", 0, 0.5, 0.25]], "relaxed_in": "r²SCAN", "starting_structure": "a calculated one from the Materials Project"}, "ground_state": {"method": "r²SCAN", "program": "dft", "energy_above_hull_meV_per_atom": 0, "magnetic_order": "none"}, "notes_on_the_results": {"notes": ["Relaxing moves the nearest atoms: 12 Pt by 0.02 Å inwards on average.", "A learned potential (PET-OMat) gave DFT its first guess, and found no other low minimum by pushing the atoms around this vacancy."]}, "run_times": {"this_property": ["The learned potential PET-OMat, relaxations of a supercell with a vacancy (47 atoms, 1 defect position): 21 s on 16 vCPUs (Intel Xeon).", "r²SCAN relaxation in a fixed cell, 2 runs (3×3×3 k-mesh, 4 steps): 2.7 min (48 atoms) and 3.2 min (47 atoms) on 16 vCPUs (AMD EPYC).", "r²SCAN single point, 4 runs (47 atoms): from 37 s (3×3×3 k-mesh) to 8.9 min (216 k-points) on 16 vCPUs (AMD EPYC), summing to 15 min.", "r²SCAN single point, 2 runs (8 atoms): 7 s (162 k-points) and 28 s (1,296 k-points) on 4 vCPUs (AMD EPYC).", "Together these used 5.7 vCPU-hours.", "Its runs, timed or not, include those on the perfect crystal, but not any shared ones behind its element's energy."]}}